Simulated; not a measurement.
{"material": "amorphous SiO₂/largely crystalline HfO₂ with an oxide layer of 75% Tm and 25% Po", "family": "dipole layers between amorphous silica and largely crystalline hafnia", "design": {"dopant": "Po", "codopant": "Tm", "share": 75}, "added_cations_1e14_per_cm2": {"Po": 1.81, "Tm": 5.44}, "method": "Learned potentials made this structure. NEP89 quenched the two films, and PET-MAD relaxed them, and then, with every mass set to 25 u, melted the middle of the stack at 5000 K, held it at 3200 K for 4.5 ps, cooled it to 1400 K in 9 ps and then to 100 K, and relaxed it. r²SCAN in our DFT code at 500 eV (PAW, Γ point, dipole correction) then relaxed it for up to 12 steps, towards 0.12 eV/Å. Atoms tagged 0 stayed where the potentials put them, and those tagged 2 moved as one body. The undoped stacks' and crystalline oxides' values were calculated beforehand in our DFT code, with the same PAW files. A threshold shift is the vacuum step of a blank, which is the same stack with a layer of HfO₂, less this stack's. The learned potential is poor for open 4f shells, so it melted Lu in place of Tm, and only the DFT relaxation tells the two apart. There Tm is trivalent, with its 4f electrons held in the core, so their levels are left out of the gap.", "check_against_measurements": "This method missed its check: for six elements, differences between mean shifts were 0.32 V off, where 0.25 was allowed and predicting no change gives 0.44. That supports a large change's direction, and not its size. The other quantities are unchecked. No measured shift was compared for Po. No measured shift was compared for Tm.", "limits": "There is no silicon channel, gate metal or fixed charge, and the layer was put at the interface by hand. The potentials have no explicit long-range electrostatics. PET-MAD's energies favour large dipoles more than r²SCAN's do, so it probably exaggerates differences between layers. The slab's free faces can set its gap. The melt's height is fixed by an assumed volume for each oxide, which the added thickness mostly repeats.", "note": "This is one small glass. Its step scatters from glass to glass by 0.6 to 1.2 V, depending on the layer, so only the mean of many is a prediction. A state's shares are as our DFT code divides it among the atoms, and another division would give other shares.", "caution": "Some of these results are doubtful; see the notes after them.", "zero_of_the_shifts": "The blank only adds HfO₂ to HfO₂, which should shift nothing, yet its vacuum step lies 0.26 ± 0.05 V from that of the stack with no layer, for an unknown cause. So the zero of these shifts is unsure by about that much, and those from the blank were mostly more negative than the measured ones.", "threshold_shift_of_all_cells_V": {"mean": -0.529, "standard_error": 0.073, "cells": 125, "mean_from_the_stack_with_no_layer": -0.262}, "r2SCAN": {"vacuum_step_hafnia_less_silica_eV": -2.202, "slab_gap_eV": 2.505, "highest_filled_state_shares": {"O": 0.95, "Si": 0.03, "Hf": 0.0, "Tm": 0.02, "Po": 0.0}, "lowest_empty_state_shares": {"O": 0.46, "Si": 0.0, "Hf": 0.53, "Tm": 0.0, "Po": 0.0}, "threshold_shift_V": 0.614, "largest_force_left_eV_per_angstrom": 0.084, "dopants": {"Po": {"effective_coordination_number": 3.65, "oxygen_bond_angstrom": 2.092, "share_of_its_oxygens_on_Si": 0.33, "share_of_its_oxygens_on_Hf": 0.78}, "Tm": {"effective_coordination_number": 5.36, "oxygen_bond_angstrom": 2.209, "share_of_its_oxygens_on_Si": 0.58, "share_of_its_oxygens_on_Hf": 0.5}}, "Si_O_Si_bridges": 37, "oxygens_on_one_Si": 23, "O_O_bonds": 0}, "structure_from_the_learned_potentials": {"cell_angstrom": [10.5, 10.5, 29.0], "elements": "O Si O O Si O O O O O O O Si Si O O Si Si O O Si O O O O O O Si Si O Si Si O Si Si Si O Si O O O Si Si O O O O O Si Si O O Si Si O O O O O O Si O O O O Si O O O O Si O O O O Hf O O Hf O O O O O O O Hf O O O O O O Hf O O O O Hf O O O Hf Hf O O Hf Hf O O O O O O O O Hf O Hf O Hf Hf O Hf O Hf O Hf O Hf Hf O Hf O O Hf O Hf Hf O O Hf O Hf O O Tm O O O Tm Po Tm O O O O Tm Tm O O Po O O Tm", "tags": "111010100010011100000100100111111011000101011111000100100001010010110010122222112211112221212122112212111122211111121222122221212111212122211211111111111111111111111", "positions_angstrom": [[3.864, 3.358, 10.492], [8.266, 9.544, 19.872], [3.554, 0.163, 12.148], [10.174, 3.996, 5.185], [1.037, 4.518, 13.73], [6.128, 1.006, 5.662], [5.643, 1.51, 10.144], [4.032, 7.667, 8.286], [0.287, 7.834, 7.5], [8.171, 8.088, 7.85], [3.734, 8.044, 12.77], [9.475, 1.37, 5.576], [5.433, 10.312, 6.557], [2.905, 4.1, 9.413], [9.896, 8.487, 9.81], [0.654, 9.596, 11.82], [9.619, 8.668, 8.25], [2.504, 10.096, 6.818], [2.319, 4.42, 5.563], [2.261, 8.677, 6.016], [0.765, 8.012, 5.956], [6.821, 6.734, 9.912], [1.303, 0.606, 6.445], [10.314, 9.224, 5.345], [7.216, 5.717, 12.312], [5.412, 8.695, 6.239], [7.575, 3.194, 5.486], [8.068, 3.766, 18.363], [4.415, 9.267, 11.969], [1.663, 3.034, 9.548], [6.283, 5.63, 10.985], [8.736, 1.533, 11.068], [10.015, 4.292, 9.876], [4.936, 7.294, 6.982], [5.302, 2.88, 10.952], [0.555, 3.345, 10.678], [6.409, 2.52, 7.789], [6.594, 1.3, 8.85], [6.242, 6.45, 7.429], [2.08, 8.072, 10.208], [8.523, 5.543, 8.408], [0.567, 8.286, 10.946], [10.264, 0.127, 6.229], [8.07, 1.305, 9.572], [1.109, 3.988, 12.146], [6.427, 3.634, 18.794], [6.282, 4.094, 10.461], [9.106, 8.11, 20.076], [9.132, 2.937, 5.893], [0.816, 5.0, 5.817], [6.099, 10.469, 8.04], [4.399, 9.14, 10.345], [6.217, 2.586, 6.164], [9.75, 4.507, 8.282], [4.881, 6.068, 11.668], [9.269, 3.171, 7.497], [0.504, 5.069, 7.415], [4.152, 6.164, 6.105], [0.719, 6.55, 5.252], [1.461, 3.414, 14.839], [3.755, 4.588, 6.336], [2.489, 5.494, 9.984], [2.544, 9.824, 8.41], [3.454, 4.271, 7.9], [8.572, 0.202, 11.982], [7.463, 6.754, 8.422], [5.286, 2.47, 12.537], [10.303, 1.957, 11.014], [3.888, 0.28, 6.416], [4.923, 3.544, 5.837], [3.265, 8.676, 9.297], [9.679, 10.195, 7.692], [1.215, 0.757, 19.978], [2.644, 2.559, 21.795], [10.418, 2.551, 21.99], [4.048, 7.801, 22.286], [2.676, 0.802, 23.746], [7.927, 0.803, 23.747], [6.463, 5.197, 20.199], [7.942, 10.402, 14.703], [10.412, 6.048, 21.994], [7.922, 4.302, 23.761], [8.461, 4.516, 19.776], [1.384, 7.597, 19.499], [8.033, 4.655, 17.05], [4.416, 4.677, 20.21], [9.294, 4.298, 22.286], [2.672, 4.3, 23.756], [0.237, 0.796, 23.805], [5.946, 9.251, 12.531], [2.635, 6.045, 21.798], [1.308, 0.783, 14.108], [7.885, 6.046, 21.8], [2.75, 5.991, 19.562], [7.894, 2.562, 21.8], [10.418, 9.546, 21.987], [5.745, 8.454, 16.825], [8.735, 7.291, 17.015], [1.385, 2.55, 23.378], [7.924, 7.799, 23.751], [3.492, 6.404, 17.739], [5.483, 7.806, 23.815], [9.654, 6.711, 15.298], [2.946, 6.738, 15.82], [8.874, 9.694, 18.234], [2.075, 5.756, 13.997], [4.048, 4.302, 22.285], [6.636, 2.554, 23.382], [5.164, 9.55, 21.994], [8.989, 0.519, 20.209], [3.805, 0.777, 20.204], [1.127, 2.217, 17.915], [0.921, 9.666, 18.067], [3.933, 2.521, 18.339], [0.524, 6.933, 11.784], [0.233, 7.799, 23.81], [1.236, 1.777, 15.9], [5.488, 0.802, 23.808], [9.3, 7.797, 22.283], [5.48, 4.302, 23.814], [5.328, 8.349, 18.758], [4.053, 0.804, 22.282], [2.672, 7.799, 23.753], [6.632, 6.051, 23.386], [5.169, 2.554, 21.993], [4.398, 9.992, 16.228], [5.161, 6.054, 21.999], [10.258, 7.992, 18.166], [2.642, 9.549, 21.797], [2.344, 2.458, 19.583], [2.336, 9.519, 19.636], [7.661, 6.264, 14.725], [1.384, 9.546, 23.378], [5.009, 0.404, 14.47], [7.894, 9.549, 21.798], [10.188, 0.82, 18.518], [0.23, 4.298, 23.812], [9.304, 0.798, 22.28], [6.634, 9.551, 23.38], [3.154, 8.626, 15.596], [1.724, 4.335, 19.613], [1.38, 6.046, 23.382], [3.914, 7.83, 20.169], [7.884, 1.19, 16.13], [7.457, 2.551, 14.829], [10.007, 8.277, 14.39], [10.098, 10.098, 13.467], [4.847, 6.308, 15.186], [6.656, 9.537, 19.552], [9.939, 0.963, 16.316], [2.588, 6.426, 11.809], [5.553, 1.622, 19.046], [5.799, 7.102, 13.398], [8.578, 2.242, 18.089], [7.993, 2.622, 12.047], [6.025, 0.864, 17.15], [6.339, 6.577, 18.89], [8.027, 4.203, 13.547], [6.728, 6.362, 16.59], [9.998, 4.929, 14.097], [3.808, 9.654, 18.216], [3.427, 1.47, 13.648], [0.813, 6.886, 16.627], [3.088, 1.08, 16.007], [6.818, 0.791, 13.128]]}, "structure_after_r2SCAN": {"cell_angstrom": [10.5, 10.5, 29.0], "elements": "O Si O O Si O O O O O O O Si Si O O Si Si O O Si O O O O O O Si Si O Si Si O Si Si Si O Si O O O Si Si O O O O O Si Si O O Si Si O O O O O O Si O O O O Si O O O O Si O O O O Hf O O Hf O O O O O O O Hf O O O O O O Hf O O O O Hf O O O Hf Hf O O Hf Hf O O O O O O O O Hf O Hf O Hf Hf O Hf O Hf O Hf O Hf Hf O Hf O O Hf O Hf Hf O O Hf O Hf O O Tm O O O Tm Po Tm O O O O Tm Tm O O Po O O Tm", "tags": "111010100010011100000100100111111011000101011111000100100001010010110010122222112211112221212122112212111122211111121222122221212111212122211211111111111111111111111", "positions_angstrom": [[3.806, 3.343, 10.466], [8.011, 9.765, 19.661], [3.442, 0.251, 12.053], [10.174, 3.996, 5.185], [0.927, 4.627, 13.676], [6.128, 1.006, 5.662], [5.662, 1.527, 10.166], [4.032, 7.667, 8.286], [0.287, 7.834, 7.5], [8.171, 8.088, 7.85], [3.644, 8.101, 12.727], [9.475, 1.37, 5.576], [5.433, 10.312, 6.557], [2.841, 4.068, 9.373], [9.863, 8.501, 9.814], [0.634, 9.604, 11.803], [9.619, 8.668, 8.25], [2.504, 10.096, 6.818], [2.319, 4.42, 5.563], [2.261, 8.677, 6.016], [0.765, 8.012, 5.956], [6.81, 6.785, 9.901], [1.303, 0.606, 6.445], [10.314, 9.224, 5.345], [7.106, 5.728, 12.256], [5.412, 8.695, 6.239], [7.575, 3.194, 5.486], [7.866, 3.929, 18.272], [4.294, 9.344, 11.931], [1.623, 2.972, 9.531], [6.214, 5.668, 10.908], [8.694, 1.584, 11.039], [10.001, 4.291, 9.877], [4.936, 7.294, 6.982], [5.273, 2.929, 10.895], [0.536, 3.347, 10.667], [6.409, 2.52, 7.789], [6.594, 1.3, 8.85], [6.242, 6.45, 7.429], [2.051, 8.057, 10.189], [8.523, 5.543, 8.408], [0.532, 8.291, 10.929], [10.264, 0.127, 6.229], [8.08, 1.34, 9.539], [1.082, 4.021, 12.136], [6.221, 3.798, 18.698], [6.214, 4.147, 10.354], [8.85, 8.346, 19.903], [9.132, 2.937, 5.893], [0.816, 5.0, 5.817], [6.099, 10.469, 8.04], [4.361, 9.166, 10.323], [6.217, 2.586, 6.164], [9.75, 4.507, 8.282], [4.803, 6.13, 11.557], [9.269, 3.171, 7.497], [0.504, 5.069, 7.415], [4.152, 6.164, 6.105], [0.719, 6.55, 5.252], [1.396, 3.553, 14.789], [3.755, 4.588, 6.336], [2.358, 5.436, 9.952], [2.544, 9.824, 8.41], [3.454, 4.271, 7.9], [8.481, 0.256, 11.945], [7.463, 6.754, 8.422], [5.235, 2.586, 12.494], [10.27, 1.978, 11.063], [3.888, 0.28, 6.416], [4.923, 3.544, 5.837], [3.243, 8.667, 9.278], [9.679, 10.195, 7.692], [0.993, 0.992, 19.838], [2.358, 2.791, 21.631], [10.132, 2.783, 21.826], [3.762, 8.032, 22.122], [2.39, 1.034, 23.582], [7.642, 1.035, 23.583], [6.216, 5.379, 20.065], [7.742, 10.407, 14.661], [10.126, 6.279, 21.83], [7.636, 4.534, 23.597], [8.245, 4.686, 19.692], [1.144, 7.819, 19.361], [7.851, 4.833, 16.972], [4.155, 4.888, 20.053], [9.009, 4.53, 22.122], [2.386, 4.531, 23.592], [-0.048, 1.028, 23.641], [5.82, 9.349, 12.516], [2.35, 6.277, 21.634], [1.228, 0.955, 13.967], [7.6, 6.277, 21.636], [2.5, 6.229, 19.401], [7.609, 2.793, 21.636], [10.133, 9.778, 21.823], [5.556, 8.623, 16.688], [8.55, 7.479, 16.876], [1.1, 2.782, 23.214], [7.639, 8.03, 23.587], [3.336, 6.679, 17.624], [5.198, 8.037, 23.651], [9.51, 6.814, 15.202], [2.806, 6.923, 15.671], [8.623, 9.941, 18.035], [1.948, 5.875, 13.949], [3.762, 4.534, 22.121], [6.351, 2.785, 23.218], [4.879, 9.782, 21.83], [8.742, 0.719, 20.045], [3.558, 1.013, 20.034], [0.911, 2.445, 17.776], [0.705, 9.883, 17.928], [3.72, 2.769, 18.173], [0.47, 6.937, 11.756], [-0.052, 8.031, 23.646], [1.111, 1.904, 15.788], [5.202, 1.034, 23.644], [9.014, 8.028, 22.119], [5.195, 4.534, 23.65], [5.076, 8.505, 18.59], [3.768, 1.035, 22.118], [2.387, 8.03, 23.589], [6.346, 6.283, 23.222], [4.883, 2.786, 21.829], [4.22, 10.166, 16.076], [4.876, 6.285, 21.835], [10.058, 8.197, 18.007], [2.357, 9.781, 21.633], [2.125, 2.707, 19.406], [2.118, 9.752, 19.476], [7.527, 6.356, 14.632], [1.099, 9.778, 23.214], [4.821, 0.583, 14.349], [7.609, 9.781, 21.634], [9.99, 1.04, 18.384], [-0.055, 4.529, 23.648], [9.019, 1.03, 22.116], [6.349, 9.782, 23.216], [2.95, 8.812, 15.457], [1.478, 4.577, 19.428], [1.095, 6.278, 23.218], [3.656, 8.056, 20.026], [7.735, 1.195, 16.063], [7.34, 2.555, 14.755], [9.896, 8.363, 14.294], [10.033, 10.198, 13.382], [4.701, 6.469, 15.084], [6.398, 9.724, 19.376], [9.795, 1.104, 16.175], [2.54, 6.425, 11.744], [5.297, 1.81, 18.864], [5.724, 7.195, 13.288], [8.378, 2.416, 17.978], [7.93, 2.684, 11.988], [5.813, 1.021, 17.022], [6.129, 6.759, 18.775], [7.898, 4.244, 13.518], [6.562, 6.534, 16.478], [9.882, 5.003, 14.04], [3.608, 9.864, 18.077], [3.288, 1.614, 13.472], [0.635, 7.038, 16.549], [2.938, 1.238, 15.937], [6.701, 0.864, 13.059]]}, "notes_on_the_results": {"known_limit": "Where our DFT code holds a lanthanide's 4f shell in the core, it uses pslibrary's PAW files with an added f projector. That projector was set by agreement with VASP, so a repeat in VASP isn't wholly independent. "}, "run_times": ["melt and quench of 2 cells with the learned potential PET-MAD, 64 runs (165 atoms): 2,279 to 7,648 s each on 4 vCPUs (AMD EPYC, Intel Xeon).", "r²SCAN relaxation in our DFT code, 127 runs (165 atoms): 363 to 1,879 s each on 16 vCPUs (AMD EPYC, Intel Xeon).", "HSE06 single point in our DFT code, 4 runs (165 atoms): 775 to 1,304 s each on 16 vCPUs (AMD EPYC, Intel Xeon)."]}